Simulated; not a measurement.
{"formula": "BiSbTeO6", "space_group": "P-31c", "property": "relaxed structure and formation energy", "method": {"name": "r²SCAN", "program": "dft", "known_error": "On oxides and halides in our tests, it missed measured formation enthalpies by 0.07 eV per atom and volumes by 1% on average. Its competing phases and elements may have used any of our builds. Put on one zero, their energies agreed within 0.13 meV per atom in nine of ten, but about one magnetic run in fifty ended in another state."}, "notes": ["A learned potential took the relaxation's first steps, and DFT finished it. No distortion of lower symmetry was looked for, except any that an order of spins or orbitals brings, so the crystal may be unstable against one.", "The values with spin–orbit coupling rest on a further run, with no atom moved. All the others leave it out. In our tests on four compounds of Pb, formation energies lay 0.12 eV per atom below measured enthalpies on average without the coupling, and 0.03 below with it.", "The hull is built from a list of measured and predicted phases of these elements, in the same method. Most of those were relaxed by a learned potential and then loosely by DFT, which in a few left the potential's cell as it was.", "Without spin–orbit coupling, which lowers free atoms of Tl, Pb, Bi and Po, the cohesive energy is too high.", "Our list of phases has no other structure of this formula, so none was compared.", "The gap in r²SCAN is typically 20 to 30% too narrow, by our tests.", "With spin–orbit coupling a gap in r²SCAN is usually too narrow, so it needn't be nearer the real one than the gap without."], "structure": {"cell": {"a": 5.536, "c": 9.78}, "sites": [["Bi", "2b", 0, 0, 0], ["Sb", "2c", "1/3", "2/3", 0.25], ["Te", "2d", "2/3", "1/3", 0.25], ["O", "12i", 0.0256, 0.3723, 0.1377]], "relaxed_in": "r²SCAN", "before_relaxation": {"source": "a calculated one from the Alexandria database", "space_group": "P-31c", "cell": {"a": 5.575, "c": 9.922}, "sites": [["Bi", "2b", 0, 0, 0], ["Sb", "2c", "1/3", "2/3", 0.25], ["Te", "2d", "2/3", "1/3", 0.25], ["O", "12i", 0.0236, 0.3711, 0.1375]]}}, "values": {"formation_energy_eV_per_atom": -1.193, "energy_above_hull_meV_per_atom": 169, "cohesive_energy_eV_per_atom": 3.88, "band_gap_eV": 1.73, "gap_is_direct": true, "least_direct_gap_eV": 1.73, "density_g_per_cm3": 7.09, "volume_Å3_per_atom": 14.42, "magnetic_order": "none", "formation_energy_with_spin_orbit_eV_per_atom": -1.122, "band_gap_with_spin_orbit_eV": 1.33, "least_direct_gap_with_spin_orbit_eV": 1.52, "dimensions_of_bonding": 3, "is_polar": false, "nearest_neighbours_Å": {"Sb–O": 2.0, "Te–O": 2.18, "Bi–O": 2.41}, "neighbours": {"Bi": "6 O at 2.41 Å [BiO₆ octahedron]", "Sb": "6 O at 2.00 Å [SbO₆ octahedron, angles 85 to 93°]", "Te": "6 O at 2.18 Å [TeO₆ octahedron, angles 76 to 97°]", "O": "1 Sb at 2.00 Å, 1 Te at 2.18 Å and 1 Bi at 2.41 Å"}, "lowest_mixture_of_other_formulas": [{"formula": "BiSbO4", "space_group": "C2/c", "share_of_atoms": 0.667, "formation_energy_eV_per_atom": -1.516, "structure_is_from": "the Materials Project"}, {"formula": "TeO2", "space_group": "P4_32_12", "share_of_atoms": 0.333, "formation_energy_eV_per_atom": -1.056, "structure_is_from": "the Materials Project"}], "energy_above_that_mixture_meV_per_atom": 169}, "notes_on_the_results": {"notes": ["Through its 6 O, Bi shares corners with 6 Sb and 6 Te. Through its 6 O, Sb shares edges with 3 Te, and corners with 6 Bi. Through its 6 O, Te shares edges with 3 Sb, and corners with 6 Bi.", "The formation energy is relative to rhombohedral Bi, rhombohedral Sb, trigonal Te and O₂ molecules.", "No moments survive from a start with parallel spins.", "The band gap is direct, at Γ."]}, "run_times": {"relaxation_and_ground_state": ["The learned potential PET-MAD, first guess at the structure, which DFT may not use (18 atoms): 14 s on 4 vCPUs (AMD EPYC).", "r²SCAN single point, 3 runs (18 atoms): from 9 s (32 k-points) to 20 s (196 k-points) on 4 vCPUs (AMD EPYC), summing to 45 s.", "r²SCAN relaxation (18 atoms, 48 k-points, 5 steps): 16 s on 4 vCPUs (AMD EPYC).", "r²SCAN single point with band energies (18 atoms, 48 k-points, bands at 51 k-points): 8 s on 16 vCPUs (AMD EPYC).", "r²SCAN single point with band energies (18 atoms, 48 k-points, bands at 3 k-points): 9 s on 4 vCPUs (AMD EPYC).", "r²SCAN+SOC single point with band energies, 2 runs (18 atoms, 32 k-points): 9 s (with a search for the band edges over many further k-points) and 10 s (bands at 9 k-points) on 16 vCPUs (AMD EPYC).", "Together these used 13 vCPU-minutes."]}}